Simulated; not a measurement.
{"film": "amorphous InGaZnO₄", "defect": "one added H", "method": "Plane-wave PAW DFT in VASP 6.6.1, with the potentials In_d, Ga_d_GW, Zn, O and H, at 450 eV, in a periodic amorphous cell of about 72 metal atoms, made self-consistent at the one k-point (¼, ¼, ¼). Each run begins with a rough one in PBEsol, which in a charged cell gives a BRMIX warning, as it starts from neutral atoms. Every run is a single point at a structure that r²SCAN relaxed in our DFT code, in a cell that a learned potential had quenched. A defect's structure is a minimum from a search about one site. It needn't be the lowest there, nor its charge the stable one. The cell has one defect for about 100 O, and a uniform background cancels any charge. Its O are matched to the perfect film's by the least movement, which also names any vacant site, and a distance from the defect is from the nearest of that site and its H. r²SCAN and LAK are meta-GGAs, and HSE06 is a screened hybrid. A shift is a core electron's binding energy, as XPS sees it, less its element's mean in the perfect cell. An initial-state shift has no hole, and is that of the depth of r²SCAN's 1s level, for the metals too. A shift with the hole comes from the cost in total energy of taking an electron from one atom's O 1s, In 3d, Ga 2p or Zn 2p shell and out of the cell, while the valence electrons relax, without spin, and the atoms and the other core electrons are held. That cost less the 1s level's depth is set against its mean over eight O, or two atoms of that metal, drawn at random from the perfect cell, and the difference is added to the initial-state shift. A defect's cell is aligned with the perfect one on the levels of the half of the atoms that lie furthest from the defect. The atoms described are any hydroxyl's O, the nearest metal to any H on metal and, where electrons are trapped, the nearby metal or pair of metals whose spheres gain most s electrons in r²SCAN. Beside an H, those must also match the metals that hold the electrons in our DFT code. If that leaves no O or no metal, the most changed one is added, which is that within 4 Å whose 1s level the defect moves most, up or down. In, Ga and Zn count as bonded to O within 2.65, 2.35 and 2.5 Å, and to H within 2.45, 2.2 and 2.25, and H to O within 1.3.", "film's_making": "The film is modelled by 8 cubic, periodic and stoichiometric cells of 168 atoms, with no surface and no hydrogen of their own. A learned potential cooled each from a melt, at 10 K/ps from 1,900 to 700 K, at no pressure. r²SCAN relaxed the cells to zero pressure, though a cube keeps a shear stress of about 1 GPa, and aged them: it put a vacancy (neutral, and +2) or a proton at each O, or a hydride beside each metal atom, relaxed, undid that and relaxed again, and kept any form that was over 0.04 eV lower with no O–O or metal–metal bond. A wider search can still find lower ones. A sputtered or ALD film isn't made so, and its structure may differ.", "known_errors": "An initial-state shift can have the wrong sign beside a defect: in our first 450 or so defects, r²SCAN's hole added 0.4 to 1.0 eV at a hydroxyl, and took 0.3 to 1.0 eV from a metal with trapped electrons, 0.2 ± 0.1 from a hydride's metal and 0.1 ± 0.2 from an O beside a vacancy. Beside a charged defect that was alone, with no free carriers, the shifts would be roughly 0.2 eV higher for each positive charge and lower for each negative one, which can be 100% of them, and that isn't added. The few drawn atoms leave the zero of the shifts with a hole unsure by about 0.04 eV, or 8% of a shift of 0.5 eV. In five defects' cells, a cutoff of 600 eV or four k-points moved r²SCAN's shifts by at most 0.01 eV, or 2% of their mean size. Between gases, such shifts were within about 5% of those of PySCF with all electrons, though each metal had only two or three gases. No larger cell was tried, and no second code has repeated a film.", "lab_check": "Against hydroxyls' measured O 1s shifts in eight crystalline hydroxides and oxyhydroxides, r²SCAN's were 14% (0.16 eV) off on average, mostly too small, which passes our bar of 25%. LAK's and HSE06's were 12% off. In amorphous InGaZnO₄, ZnGa₂O₄ and ZnAl₂O₄, seven separations of O 1s from a metal's line, less the same in that metal's own oxide, were 92% (0.23 eV) off in r²SCAN, which misses that bar, though the sources themselves scatter by 0.1 to 0.3 eV. The shifts of metal–metal bonds in GaSe and InSe had the right sign and were 33% too small, but are too few for a test. No shift at a vacancy or a hydride was checked.", "series": "XPS shifts: added H atoms in amorphous InGaZnO₄", "cell": {"name": "cell 8, site 114", "atoms_with_no_defect": "In24 Ga24 Zn24 O96", "side_Å": 12.92, "film's_density_g/cm³": 5.84}, "charge": "−1", "hydrogen_is": "H on metal", "atoms_within_4_Å_of_the_defect_or_described_below,_by_their_numbers_in_this_cell,_xyz_in_Å": "H 168: 0.00 0.00 0.00; In 2: 1.78 -0.21 -0.53; Ga 46: -0.83 -0.46 1.61; O 162: -2.08 -1.29 0.47; O 86: 0.50 -1.71 2.00; O 117: -0.22 1.11 2.46; O 120: 2.44 0.61 1.26; O 114: -1.18 2.46 -0.83; O 163: 1.76 1.90 -1.25; O 167: 1.78 -2.44 -0.37; O 134: 1.34 -0.93 -2.59; Ga 28: -1.82 -2.41 -0.93; Ga 39: 0.53 3.08 -0.58; Ga 36: 1.59 0.98 2.79; Ga 30: 0.84 -3.32 0.98; Ga 35: 1.25 -2.71 -2.12; O 150: -2.09 -0.99 3.00; O 156: -0.93 -3.66 0.42; O 132: -0.56 -3.22 -2.15; O 138: 1.03 3.64 1.12; O 125: -2.55 -1.56 -2.59", "about_this_form": ["This form came from a search for H on metal, which usually isn't the lowest at this charge: in r²SCAN a hydroxyl beside a metal–metal bond is often lower.", "The film doesn't go back once this defect is undone, so its changes include a lasting rearrangement."], "atoms": [{"line": "O 1s of atom 150", "is": "the most changed O within 4 Å", "neighbours_(and_how_many_O_each_metal_has)": "Zn at 1.93 Å (4 O), Ga at 1.95 Å (4 O), Zn at 2.11 Å (5 O), In at 2.22 Å (6 O)", "from_the_defect_Å": 3.79, "in_the_perfect_film": "Ga at 1.84 Å (4 O), Zn at 2.02 Å (4 O), In at 2.16 Å (6 O), Zn at 2.42 Å (5 O)", "moved_from_there_Å": 0.42, "initial-state_shift_in_r²SCAN_eV": -0.45, "of_which_the_change_from_the_perfect_film_eV": -0.66, "shift_with_the_hole_eV": {"r²SCAN": -0.57, "LAK": -0.6, "HSE06": -0.61}}, {"line": "In 3d of atom 2", "is": "the nearest metal to an H on metal", "neighbours": "O at 2.07, 2.23, 2.23, 2.23 and 2.25 Å; H at 1.87 Å; nearest metal Ga at 3.02 Å", "from_the_defect_Å": 1.87, "in_the_perfect_film": "O at 2.06, 2.17, 2.21, 2.21, 2.31 and 2.33 Å; nearest metal Ga at 2.95 Å", "moved_from_there_Å": 0.12, "initial-state_shift_in_r²SCAN_eV": 0.03, "of_which_the_change_from_the_perfect_film_eV": -0.29, "shift_with_the_hole_eV": {"r²SCAN": -0.03, "LAK": -0.07, "HSE06": -0.02}}], "other_atoms_within_4_Å": {"columns": "the atom (and its neighbours), its distance from the defect in Å, its initial-state shift in r²SCAN, and the change in that from the perfect film, in eV", "rows": ["Ga 46 (4 O and 1 H, was 4 O) 1.87 -0.09 -0.07", "O 162 (InGa2) 2.49 -0.25 -0.61", "O 86 (Ga2Zn) 2.68 -0.62 -0.03", "O 117 (Ga2Zn) 2.71 0.26 -0.05", "O 120 (In2Ga) 2.82 -0.49 -0.14", "O 114 (Ga2Zn) 2.85 0.43 0.13", "O 163 (InGa2) 2.88 0.24 -0.07", "O 167 (InGa2) 3.04 0.16 -0.04", "O 134 (InGa2) 3.06 0.45 -0.10", "Ga 28 (5 O) 3.16 0.40 -0.09", "Ga 39 (4 O) 3.18 0.17 0.06", "Ga 36 (4 O) 3.36 -0.19 -0.02", "Ga 30 (5 O) 3.57 -0.12 -0.03", "Ga 35 (4 O) 3.66 0.41 -0.07", "O 156 (In2Ga2) 3.80 0.01 -0.11", "O 132 (InGa2Zn) 3.91 0.99 0.00", "O 138 (InGa2Zn) 3.94 0.57 0.05", "O 125 (InGa2Zn) 3.96 0.81 0.05"]}, "initial-state_shifts_in_r²SCAN_of_the_cell's_96_O": {"mean_change_from_the_perfect_film_of_the_13_within_4_Å_eV": -0.12, "greatest_eV": {"here": 0.99, "at_the_same_sites_in_the_perfect_film": 0.99}, "number_over_+0.8_eV": {"here": 2, "at_the_same_sites_in_the_perfect_film": 1}}, "rough_addition_to_the_shifts_beside_the_defect_if_it_were_alone,_with_no_background_or_free_carriers,_as_a_point_charge_in_the_film's_calculated_static_permittivity_eV": -0.2, "mean_seconds_for_one_hole_on_16_vCPUs,_with_the_last_two_starting_from_r²SCAN's_orbitals": {"the start in PBEsol": 230, "r²SCAN": 378, "LAK": 452, "HSE06": 2522}, "run_times": ["r²SCAN ground state, with core levels and field gradients, in VASP, 2 runs (168 to 169 atoms): 492 to 675 s each on 16 vCPUs (AMD EPYC).", "single points with a core hole in r²SCAN, then LAK, then HSE06, in VASP, 2 runs (169 atoms): 3,478 to 3,688 s each on 16 vCPUs (AMD EPYC, Intel Xeon).", "LAK ground state, with core levels and field gradients, in VASP (169 atoms): 590 s on 16 vCPUs (Intel Xeon).", "HSE06 ground state, with core levels and field gradients, in VASP (169 atoms): 2,254 s on 16 vCPUs (Intel Xeon)."]}